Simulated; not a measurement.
{"step": "Al(CH3CH(CH2)CH3)2* + TiF4* → Al(CH3CH(CH2)CH3)2F* + TiF3*", "abbreviations": {"CH3CH(CH2)CH3": "isobutyl, C4H9"}, "face": "Al₃Ti(110)", "about": "Part of a network of reactions for the thermal atomic layer deposition of Al3Ti on itself. The slab was cut from the crystal at rev-vdW-DF2's lattice (a = 3.833, c = 8.610 Å), and is 8.1 Å thick, with its lowest 57% of atoms held and Al outermost. In rev-vdW-DF2 it had the lowest surface energy of 23 endings of 9 low-index faces that aren't polar, each in its smallest cell, at chemical potentials midway between those of the film's equilibria with its two neighbouring solids. In rev-vdW-DF2's tests of this slab with Cl, CO and an adatom, a finer k-mesh than the energies' moved an energy of adsorption by up to 0.03 eV (1.9%), a wider cell (where the site was the same) by 0.007 eV (0.5%), and more held layers by 0.07 eV (4.5%), where the percentages are of those energies' mean size.", "method": "Plane-wave PAW DFT in our DFT code. rev-vdW-DF2 made the structures and vibrations, from starts that learned potentials proposed, and r²SCAN+rVV10, optB88-vdW and RPBE are single points on those structures. optB88-vdW is close kin to rev-vdW-DF2, so their agreement shows little, and RPBE has no dispersion, so it binds large fragments too weakly. A star marks what is adsorbed. Each fragment is alone in its cell on a clean face, where a film that grows is crowded and rough. Energies are electronic, with no zero-point energy unless they say so. The slab is Al88Ti24, with its lowest 64 atoms held, in a cell of 1.87 nm² by 27.5 Å, with a dipole correction. Its k-mesh is 2×2 shifted for structures and 2×2 shifted for energies, which are extrapolated from a Gaussian smearing of 0.2 eV. Each energy had a search for lower electronic states. rev-vdW-DF2's also tested for a magnet, and the other methods have spin only where it found one. Wavenumbers are with the slab held still, so by the reduced mass the stretch of a bond to one of its atoms is too low, by up to about half where that atom is much the lighter. Reactants and products are each at their lowest found, and apart, from runs that aren't among those timed here. For a metal complex that any cycle doses, a whole silane, H2, O2, O3 and N2O, that is only among the forms in which it lands from the gas. Atoms count as bonded within 1.22 times the sum of their covalent radii plus 0.1 Å, and hollows of different stacking aren't told apart.", "search": "The learned potential PET-MAD began 18 scans and 40 guesses with the bonds half made, and refined the lowest, which it also tried at 24 other places. Another learned potential climbed from 32 copies of the lowest tops. DFT tried 2 of the lowest paths, and a lower one may exist. Moves between sites and conformers are taken to be faster than the step. One calculator jumped between all these structures, which is the likely cause of any warning on its trajectory's energy.", "known_errors": ["Against 15 barriers of small molecules on Ru, Rh, Ir and NiAl, derived from measurements (three are those of functionals that match molecular beams, one of them RPBE), the mean absolute error was 0.41 eV (46% of the mean size) in rev-vdW-DF2, 0.50 (55%) in r²SCAN+rVV10, 0.35 (39%) in optB88-vdW and 0.16 (18%) in RPBE. On average rev-vdW-DF2 put the 7 from the gas 0.56 eV (77%) too low, the 5 splittings on the surface 0.29 eV (31%) too low and the 3 recombinations 0.28 eV (22%) too high. In rev-vdW-DF2, 29 differences between them of over 0.2 eV (0.87 on average) were 58% off, and 86% had the right sign. So rev-vdW-DF2 missed our pass mark (0.2 eV and 25%, with differences under 50% off and 85% right in sign). RPBE met it. Trends between faces are barely tested. No measured case had a halogen, a precursor or a large ligand, or was on Mo or a silicide.", "In all 26 whole reactions that were checked against tabulated enthalpies (of metal halides, carbonyls and RuO₄), all four methods put the way from the gaseous precursor to the film too far uphill, by a mean 1.6 to 1.9 eV a molecule (47% to 57% of the mean size). Their spread doesn't show this error, and how it's shared among the steps is unknown.", "A random 162 steps were searched again on PET-MAD alone, about three times as hard and from another seed. In rev-vdW-DF2 its top was over 0.1 eV lower (about 14% of a typical barrier) in 24, and that much higher in 11. Only 10 of the lower ones were converged saddles that lead to the products, and those were at most 0.5 eV lower.", "As a test of the program alone, VASP made r²SCAN+rVV10 single points on the same structures for 1099 steps of smaller fragments without spin. Its barriers differed from our DFT code's by a mean 0.004 eV (0.6% of their mean size), and by at most 0.03."], "outcome": "The top is a saddle that was converged on DFT's forces, with a negative curvature along its mode. DFT relaxations from its two sides gave the structures before and after it. Those could stop at 0.05 eV/Å, so either may be a shelf and no true minimum.", "top_above_the_reactants_eV": {"r²SCAN+rVV10": 1.21, "optB88-vdW": 1.12, "RPBE": 1.26}, "reaction_energy_eV": {"rev-vdW-DF2": 0.49, "r²SCAN+rVV10": 0.36, "optB88-vdW": 0.5, "RPBE": 0.62, "range": "0.26 eV, 53% of their mean size (0.14 eV without RPBE)", "signs": "agree"}, "rates": {"about": "By transition-state theory, at kT/h over the highest in free energy of the top and the two sides, with no tunnelling, diffusion or count of equivalent paths. Where two fragments meet, a constant is per site, and is to be multiplied by both coverages. The adsorbate's atoms vibrate harmonically on a rigid slab, with imaginary modes and those under 50 cm⁻¹ raised to that, which understates the entropy of what is loosely bound.", "°C": [200, 300, 400], "forward": {"rev-vdW-DF2_zero_point_change_to_the_top_eV": -0.03, "rev-vdW-DF2_prefactor_over_the_top_at_300_°C_per_s": "1.2e+13", "log10_rate_constant_per_s": {"rev-vdW-DF2": [1.2, 3.3, 4.8], "r²SCAN+rVV10": [0.5, 2.7, 4.3], "optB88-vdW": [1.5, 3.5, 5.0], "RPBE": [-0.1, 2.3, 3.9], "range": [1.6, 1.2, 1.1], "range_without_RPBE": [1.0, 0.8, 0.7]}}, "backward": {"rev-vdW-DF2_zero_point_change_to_the_top_eV": -0.01, "rev-vdW-DF2_prefactor_over_the_top_at_300_°C_per_s": "1.5e+13", "log10_rate_constant_per_s": {"rev-vdW-DF2": [6.4, 7.6, 8.5], "r²SCAN+rVV10": [4.3, 5.9, 7.0], "optB88-vdW": [6.8, 7.9, 8.7], "RPBE": [6.4, 7.6, 8.5], "range": [2.5, 2.0, 1.7], "range_without_RPBE": [2.5, 2.0, 1.7]}}}, "in_rev-vdW-DF2": {"apart": {"Al(CH3CH(CH2)CH3)2*": "Al to 4 Al and 1 Ti", "TiF4*": "Ti to 4 Al and 1 Ti; F to 1 Al (×4)", "Al(CH3CH(CH2)CH3)2F*": "Al to 3 Al and 1 Ti; C to 1 Al; F to 1 Al", "TiF3*": "Ti to 4 Al and 1 Ti; F to 1 Al (×3)"}, "along_the_path": {"before": {"eV_against_the_top_on_the_structures_mesh": -0.3, "parting_Ti28–F32_Å": 1.99, "forming_Al1–F32_Å": 3.31, "bonded": "Al to 3 Al and 1 Ti; Ti to 5 Al; F to 1 Al (×4)"}, "top": {"eV_against_the_top_on_the_structures_mesh": 0.0, "parting_Ti28–F32_Å": 2.58, "forming_Al1–F32_Å": 1.94, "bonded": "Al to 2 Al and 1 Ti; Ti to 5 Al; F to 1 Al (×3)"}, "after": {"eV_against_the_top_on_the_structures_mesh": -0.03, "parting_Ti28–F32_Å": 3.15, "forming_Al1–F32_Å": 1.85, "bonded": "Al to 2 Al; Ti to 5 Al; F to 1 Al (×3)"}}, "at_the_top": {"bonds_to_the_slab_Å": {"Al1–Al(s)": [2.9, 3.06], "Al1–Ti(s)": [3.21], "Ti28–Al(s)": [2.73, 2.92, 2.93, 2.96, 2.98], "F30–Al(s)": [1.88], "F31–Al(s)": [1.91], "F32–Al(s)": [1.91]}, "own_bonds_Å": {"Al1–C2": 2.0, "C2–C5": 1.54, "C5–C7": 1.53, "C5–C11": 1.53, "Al1–C15": 2.01, "C15–C18": 1.54, "C18–C20": 1.53, "C18–C24": 1.53, "Ti28–F29": 1.79, "Ti28–F30": 1.99, "Ti28–F31": 1.97, "Al1–F32": 1.94}, "bader_charge_e": -1.42, "bader_charges_e": {"Al1": 1.84, "C2": -0.65, "C5": 0.07, "C7": 0.02, "C11": 0.02, "C15": -0.66, "C18": 0.07, "C20": 0.02, "C24": 0.01, "Ti28": 1.58, "F29": -0.64, "F30": -0.85, "F31": -0.84, "F32": -0.97}, "work_function_eV": {"clean": 4.31, "with_it": 4.43}, "d_band_centre_of_the_bonded_atoms_when_clean_eV": 1.23, "largest_move_of_a_slab_atom_Å": 0.14, "wavenumbers_cm-1": "11i 29 40 53 59 65 70 75 84 95 97 108 117 126 141 159 169 182 197 217 230 231 244 251 265 276 279 308 318 344 365 373 387 416 426 430 444 572 589 626 651 674 805 808 885 891 931 932 939 940 987 1002 1046 1057 1133 1142 1158 1160 1182 1185 1259 1277 1289 1305 1342 1343 1361 1362 1377 1384 1425 1429 1433 1434 1445 1447 1453 1453 2614 2826 2859 2878 2891 2908 2914 2925 2932 2942 2967 2977 2979 2985 2985 2994 3013 3020", "structure_Å": "Al1 0.00 0.00 1.93; C2 1.42 -1.02 2.90; H3 1.65 -1.96 2.36; H4 0.97 -1.34 3.86; C5 2.74 -0.30 3.18; H6 3.09 0.21 2.24; C7 2.63 0.80 4.24; H8 2.27 0.38 5.19; H9 1.92 1.59 3.94; H10 3.60 1.28 4.42; C11 3.86 -1.28 3.55; H12 4.83 -0.77 3.69; H13 3.99 -2.05 2.77; H14 3.61 -1.81 4.49; C15 -0.64 1.58 3.00; H16 -0.46 1.24 4.04; H17 0.08 2.40 2.85; C18 -2.07 2.15 2.92; H19 -2.36 2.25 1.85; C20 -2.14 3.55 3.54; H21 -1.43 4.25 3.05; H22 -3.15 3.98 3.46; H23 -1.87 3.51 4.61; C24 -3.10 1.24 3.59; H25 -4.11 1.66 3.50; H26 -3.11 0.23 3.15; H27 -2.88 1.13 4.66; Ti28 -2.22 -3.58 1.51; F29 -3.50 -3.07 2.64; F30 -2.16 -5.53 1.90; F31 -0.29 -3.38 1.80; F32 -1.60 -1.11 1.90; Ti(s) 0.51 -0.28 -1.23; Al(s) -1.89 -1.09 0.01; Al(s) 0.79 2.25 -0.01; Al(s) -2.12 -3.64 -1.22; Al(s) -2.43 -6.15 0.14; Al(s) 0.28 -2.85 0.07; Al(s) -4.57 -4.49 -0.05"}}, "notes": ["Whatever has over nine atoms other than H is in a wider cell than the rest. Each energy is taken against its own cell's clean slab."], "doubts": ["Some of these results are doubtful; see the notes after them."], "notes_on_the_results": {"doubts": ["TiF3* has a moment in r²SCAN+rVV10 that differs from rev-vdW-DF2's by over 2 μB, so that energy may include the slab's own magnetism."]}, "run_times": ["a search for a fragment's poses with the learned potential PET-MAD (139 atoms): 1,130 s on 16 vCPUs (AMD EPYC).", "a search for a step's saddles with the learned potential PET-MAD (144 atoms): 2,284 s on 16 vCPUs (Intel Xeon).", "rev-vdW-DF2 search for a saddle and its ends in our DFT code, with the learned potential PET-MAD choosing the steps, 2 runs (144 atoms): 3,282 to 4,084 s each on 16 vCPUs (Intel Xeon).", "rev-vdW-DF2 relaxation of a slab in our DFT code (112 atoms): 39 s on 16 vCPUs (AMD EPYC).", "rev-vdW-DF2 single point on a slab in our DFT code, with a search for lower electronic states, 3 runs (112 to 144 atoms): 21 to 470 s each on 16 vCPUs (AMD EPYC, Intel Xeon).", "r²SCAN+rVV10 single point on a slab in our DFT code, with a search for lower electronic states, 2 runs (112 to 144 atoms): 121 to 212 s each on 16 vCPUs (AMD EPYC, Intel Xeon).", "optB88-vdW single point on a slab in our DFT code, with a search for lower electronic states, 2 runs (112 to 144 atoms): 41 to 44 s each on 16 vCPUs (AMD EPYC).", "RPBE single point on a slab in our DFT code, with a search for lower electronic states, 2 runs (112 to 144 atoms): 27 to 33 s each on 16 vCPUs (AMD EPYC).", "searches for saddles and their ends with a learned potential, and not DFT (144 atoms): 41 s on one shared H100.", "rev-vdW-DF2 force constants of an adsorbate by finite differences in our DFT code, 6 runs (144 atoms): 505 to 1,764 s each on 16 vCPUs (AMD EPYC, Intel Xeon)."]}